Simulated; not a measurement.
{"formula": "Sn2TeS3", "space_group": "C2/m", "property": "point defect", "of": {"defect": "interstitial S"}, "method": {"name": "r²SCAN+rVV10 supercell at one k-point, searched from several starting structures in PBEsol, corrected for its size, and set against HSE06's band edges", "program": "VASP 6.6.1, with our DFT code for the band edges and the permittivity, and pydefect 0.10.1 for the correction"}, "notes": ["Charges from 0 to −2 were calculated, in a supercell of 48 atoms whose images lie 11.8 Å apart. There, at one mean-value k-point, away from Γ, VASP relaxed nine defect structures with PBEsol, and then, with r²SCAN+rVV10, the best at each charge that the defect held. A relaxation stops, often at its first step in the second functional, once it is predicted to gain under 4 meV more in the first or 8 meV in the second, and that gain is counted. One that runs out of steps may have up to 50 meV left. The size correction (after Kumagai and Oba) uses a static permittivity of 8 to 20 by axis.", "Only its likeliest places were calculated, so a lower one may have been missed. Only the nearest neighbours are listed, so longer bonds may be left out.", "The remaining notes are on the crystal's structure and ground state.", "Without spin–orbit coupling, a narrow gap in r²SCAN+rVV10 of a compound of Sb, Te, Hg or Tl can be too wide as well as too narrow."], "caution": "The crystal's structure or ground state is in some doubt; see the notes after the results.", "values": {"host_band_gap_eV": 1.06, "stable_charges": [0], "further_charges_may_be_stable": true, "transition_levels": [], "formation_energy_with_fermi_level_at_valence_band_top_eV": {"0": 0.92}, "formation_energy_with_fermi_level_in_mid_gap_eV": 0.92, "growth_for_these_energies": {"favours_the_defect": "most", "chemical_potentials_from_elements_at_0_K_eV": {"S": -0.49}, "in_equilibrium_with": ["the phases into which the crystal would decompose, in its place", "elemental Te", "solid SnS₂ from the Materials Project", "solid Sn₃Te₄ from Alexandria"]}}, "structure": {"cell": {"a": 12.514, "b": 7.539, "c": 9.026, "beta": 133.59}, "sites": [["Sn", "4g", 0, 0.2456, 0], ["Sn", "4i", 0.2509, 0, 0.4963], ["Te", "4i", 0.4339, 0, 0.1658], ["S", "4i", 0.0287, 0, 0.8306], ["S", "8j", 0.2196, 0.2469, 0.6673]], "relaxed_in": "r²SCAN+rVV10", "starting_structure": "a calculated one from the Open Quantum Materials Database"}, "ground_state": {"method": "r²SCAN+rVV10", "program": "our DFT code", "energy_above_hull_meV_per_atom": 40, "magnetic_order": "none"}, "notes_on_the_results": {"notes": ["Aligned by the mean electrostatic potential, HSE06's valence-band top lies 0.23 eV below r²SCAN+rVV10's, and its conduction-band bottom 0.15 eV above r²SCAN+rVV10's, whose gap is 0.67 eV with the supercell's settings. These values leave out spin–orbit coupling, which hardly changes the ground state's gap. Unless it is said below, a deep level stays put while those edges move, so its depth changes by that edge's shift.", "The defect is neutral at every Fermi level, with no level in the gap.", "At a charge of 0, it has 1 S at 1.97 Å, and one S atom has moved 0.9 Å away from it.", "These energies put the crystal 40 meV per atom above its competing phases of other formulas, so it is taken as level with them, which narrows the chemical potentials' range or fixes them. From its element at 0 K, whatever else that would form, it costs 0.49 eV less.", "No run was made at a positive charge, since the search stops where PBEsol shows no level of the defect's own for more holes, so such a state isn't ruled out.", "The remaining notes are on the crystal's structure and ground state.", "The crystal's relaxation moved far from the starting structure.", "The crystal's relaxation began in space group P-1 with 12 atoms in the primitive cell, and ended within 0.03 Å of the higher symmetry of space group C2/m."], "on_the_method": {"known_error": "This sort of defect wasn't checked systematically, but donors' levels deeper than 0.1 eV were 0.4 eV from measured ones on average, and anion vacancies' 0.6 eV; formation energies were 0.5 eV off for Schottky and Frenkel pairs, nearly all in halides, and a like calculation of neutral oxygen vacancies was 0.8 eV off."}}, "run_times": {"this_property": ["Our DFT code, r²SCAN single point (12 atoms, 36 k-points): 10 s on 4 vCPUs (AMD EPYC).", "Our DFT code, r²SCAN single point (12 atoms, 5×5×5 k-mesh): 8 s on 16 vCPUs (AMD EPYC).", "Our DFT code, r²SCAN single point with band energies, 2 runs (12 atoms, 80 k-points): 12 s (bands at 53 k-points) and 18 s (bands at 247 k-points) on 16 vCPUs (AMD EPYC).", "Our DFT code, r²SCAN single point with band energies (12 atoms, 4×4×4 k-mesh, bands at 4 k-points): 14 s on 4 vCPUs (AMD EPYC).", "Our DFT code, HSE06 single point with band energies (12 atoms, 4×4×4 k-mesh, bands at 4 k-points): 2.6 min on 32 vCPUs (Intel Xeon).", "Our DFT code, r²SCAN DFPT Γ-point phonons, permittivity and Born charges with their ground state (12 atoms, 80 k-points, further k-points of its own for the field's response): 73 s on 16 vCPUs (AMD EPYC).", "pydefect, finite-size charge corrections, 5 runs: 2 s each on 4 vCPUs (Intel Xeon), summing to 10 s.", "Its runs, timed or not, include those on the perfect crystal, and any on an element, but not those behind its hull of competing phases."]}}